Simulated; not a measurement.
{"formula": "InAs", "space_group": "F-43m", "property": "sound speeds, the Debye temperature, and rough estimates of the thermal conductivity", "method": {"name": "Christoffel's equation for sound, starting from the crystal as relaxed in optB88-vdW", "program": "VASP 6.6.1", "run_in": "optB88-vdW", "by_quantity": ["Debye temperature, longitudinal speed of sound, transverse speed of sound: optB88-vdW, from the elastic constants"], "in_general": "The elastic constants, from strained cells in the ground state's own method, give the speeds and the Debye temperature. Cahill's model gives the conductivity of a glass, and Slack's formula a rough one for the crystal, with no scattering calculated and the anharmonicity guessed from Poisson's ratio. In our test on 51 measured crystals, with r²SCAN's elastic constants, Slack's was typically off by a factor of 2.6, either way. The ground state's own program gives the stresses. Our own scripts fit the elastic constants to them, and apply the published formulas."}, "values": {"longitudinal_sound_speed_of_a_polycrystal_in_km/s": 3.92, "shear_sound_speed_of_a_polycrystal_in_km/s": 2.14, "Debye_mean_of_the_sound_speeds_in_km/s": 2.37, "highest_sound_speed_in_any_direction_in_km/s": 4.18, "lowest_sound_speed_in_any_direction_in_km/s": 1.72, "acoustic_impedance_of_a_polycrystal_in_MRayl": 21.1, "Debye_temperature_from_the_elastic_constants_in_K": 228, "least_lattice_thermal_conductivity_at_300_K_by_Cahill's_model_in_W/(m_K)": 0.46, "lattice_thermal_conductivity_at_300_K_by_Slack's_formula_in_W/(m_K)": null}, "structure": {"cell": {"a": 6.168}, "sites": [["In", "4a", 0, 0, 0], ["As", "4c", 0.25, 0.25, 0.25]], "relaxed_in": "optB88-vdW", "starting_structure": "a measured one from the Crystallography Open Database"}, "notes_on_the_results": {"notes": ["Sound, from the elastic constants by VASP's optB88-vdW: in a polycrystal 3.92 km/s lengthwise and 2.14 in shear, from a bulk modulus of 49.7 GPa, a shear modulus of 24.7 GPa and a density of 5.37 g/cm³. Its acoustic impedance is 21.1 MRayl.", "The three waves' speeds in km/s are 3.63, 2.48 and 2.48 along a. Over all directions they range from 1.72 to 4.18.", "Debye temperature: 228 K, from a mean speed of 2.37 km/s, which is over the single crystal's directions and weights the slowest waves most.", "Cahill's model gives 0.46 W/(m K) at 300 K for the conductivity that its lattice would have as a glass, which is roughly the least that it could have.", "In optB88-vdW it is a metal, whose electrons carry and scatter heat, so Slack's estimate is left out."]}, "run_times": {"this_calculation": ["The learned potential PET-OMat, finite-difference Hessian to precondition DFT's relaxation, 2 runs (2 atoms): 8 s each on 4 vCPUs (AMD EPYC).", "VASP, optB88-vdW relaxation in a fixed cell for the elastic constants, 2 runs (2 atoms, 19×19×19 k-mesh, 2 steps): 4.1 to 4.5 min each on 16 vCPUs (Intel Xeon).", "Together these used 2.3 vCPU-hours."]}}